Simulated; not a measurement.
{"series": "Fluorite oxides with 2 Ti on cation sites, in a cell of 32 formula units, as a (001) film at -1% strain", "what_changes": "the host", "about": "These values are gathered from the members' own records, and the series may have further members that aren't given here. A pair of members is compared in the methods that have both. The methods disagree on it if two put it in opposite orders, each by more than any stated margin, and it's otherwise too close to tell if one is within that margin. Signs are counted likewise. A percentage is null where the mean size is within the margin. Agreement between methods doesn't show that they're right.", "quantities": [{"quantity": "the monoclinic (P2₁/c) phase's energy over that of the polar phase in the film's named orientation, in meV per formula unit", "methods_and_checks": ["DFT, from structures that the learned potential PET-MAD proposed. Each semilocal functional has its own relaxations, and any other method is a single point on those of r²SCAN+rVV10. A film is a bulk cell, strained from its own composition's stress-free polar phase. This phase takes its lowest orientation on that plane in r²SCAN+rVV10, while the polar one that it's set against isn't turned. The other methods mostly keep that orientation, which needn't be their lowest. The nearest checks against measurements follow, for r²SCAN+rVV10. The tetragonal phase's energy over the monoclinic's at 0 K, against the heats of that change in hot HfO2 and ZrO2: 28% too high on 2 values (mark 30%); the change is 98% off. This missed our marks. Whether the dopants with which one lab found a high remanent polarisation (Y, La, Sr, Ba, Nd, Sm and Er) favour polar over monoclinic HfO2, at 6.25%, more than those with a low one (Al, Ga, In, Mg, Co and Ni): 42 of 42 pairs go the right way. This met our marks. The order within either group wasn't tested. Which way HfO2's phases move with more Y, Sr, Ba, Mg or Ce, against experiment: 5 of 6 go the right way. This met our marks. The wrong one is Mg's."], "members": [{"member": "Hf0.5Zr0.5O2", "r²SCAN+rVV10": -35.6, "r²SCAN": -49.5, "PBEsol": -51.9, "HSE06": -57.4}, {"member": "HfO2", "r²SCAN+rVV10": -41.0, "r²SCAN": -55.7, "PBEsol": -56.5, "LDA": -46.2, "HSE06": -61.0}, {"member": "ZrO2", "r²SCAN+rVV10": -31.2, "r²SCAN": -44.3, "PBEsol": -47.9, "LDA": -35.5, "HSE06": -53.4}]}, {"quantity": "the tetragonal (P4₂/nmc) phase's energy over that of the polar phase in the film's named orientation, in meV per formula unit", "methods_and_checks": ["DFT, from structures that the learned potential PET-MAD proposed. Each semilocal functional has its own relaxations, and any other method is a single point on those of r²SCAN+rVV10. A film is a bulk cell, strained from its own composition's stress-free polar phase. This phase takes its lowest orientation on that plane in r²SCAN+rVV10, while the polar one that it's set against isn't turned. The other methods mostly keep that orientation, which needn't be their lowest. The nearest checks against measurements follow, for r²SCAN+rVV10. The tetragonal phase's energy over the monoclinic's at 0 K, against the heats of that change in hot HfO2 and ZrO2: 28% too high on 2 values (mark 30%); the change is 98% off. This missed our marks. Whether the dopants with which one lab found a high remanent polarisation (Y, La, Sr, Ba, Nd, Sm and Er) favour polar over monoclinic HfO2, at 6.25%, more than those with a low one (Al, Ga, In, Mg, Co and Ni): 42 of 42 pairs go the right way. This met our marks. The order within either group wasn't tested. Which way HfO2's phases move with more Y, Sr, Ba, Mg or Ce, against experiment: 5 of 6 go the right way. This met our marks. The wrong one is Mg's."], "members": [{"member": "Hf0.5Zr0.5O2", "note": "Its own record lists a doubt. Of the Hf and Zr that could have eight bonds in the tetragonal cell, fewer keep them in r²SCAN (37%) and PBEsol (40%) than in r²SCAN+rVV10 (83%). So that cell has distorted there, and part of the difference between the functionals is one of structure.", "r²SCAN+rVV10": 44.1, "PBEsol": 39.3, "LDA": 36.1, "HSE06": 38.1}, {"member": "HfO2", "note": "Its own record lists a doubt. The cell that is listed as tetragonal is so only on average. It has distorted with the cell's own period, and only 33% of the Hf and Zr that could have eight bonds keep them. An undistorted tetragonal phase would lie higher.", "r²SCAN+rVV10": 61.4, "r²SCAN": 56.8, "PBEsol": 54.0, "LDA": 55.7, "HSE06": 49.1}, {"member": "ZrO2", "r²SCAN+rVV10": 19.3, "r²SCAN": 21.0, "PBEsol": 19.9, "LDA": 8.4, "HSE06": 19.6}]}, {"quantity": "the best-oriented polar phase's energy over that of the polar phase in the film's named orientation, in meV per formula unit", "methods_and_checks": ["DFT, from structures that the learned potential PET-MAD proposed. Each semilocal functional has its own relaxations, and any other method is a single point on those of r²SCAN+rVV10. A film is a bulk cell, strained from its own composition's stress-free polar phase. This phase takes its lowest orientation on that plane in r²SCAN+rVV10, while the polar one that it's set against isn't turned. The other methods mostly keep that orientation, which needn't be their lowest. The nearest checks against measurements follow, for r²SCAN+rVV10. The tetragonal phase's energy over the monoclinic's at 0 K, against the heats of that change in hot HfO2 and ZrO2: 28% too high on 2 values (mark 30%); the change is 98% off. This missed our marks. Whether the dopants with which one lab found a high remanent polarisation (Y, La, Sr, Ba, Nd, Sm and Er) favour polar over monoclinic HfO2, at 6.25%, more than those with a low one (Al, Ga, In, Mg, Co and Ni): 42 of 42 pairs go the right way. This met our marks. The order within either group wasn't tested. Which way HfO2's phases move with more Y, Sr, Ba, Mg or Ce, against experiment: 5 of 6 go the right way. This met our marks. The wrong one is Mg's."], "members": [{"member": "Hf0.5Zr0.5O2", "r²SCAN+rVV10": 0.0, "r²SCAN": 0.0, "PBEsol": 0.0, "LDA": 0.0, "HSE06": 0.0}, {"member": "HfO2", "r²SCAN+rVV10": 0.0, "r²SCAN": 0.0, "PBEsol": 0.0, "LDA": 0.0, "HSE06": 0.0}, {"member": "ZrO2", "r²SCAN+rVV10": 0.0, "r²SCAN": 0.0, "PBEsol": 0.0, "LDA": 0.0, "HSE06": 0.0}], "agreement": {"margin": 2.0, "all methods": {"on_each_member's_sign": {"agree": 0, "disagree": 0, "too_close_to_tell": 3}, "on_each_pair's_order": {"agree": 0, "disagree": 0, "too_close_to_tell": 3}}, "r²SCAN against r²SCAN+rVV10": {"on_each_member's_sign": {"agree": 0, "disagree": 0, "too_close_to_tell": 3}, "on_each_pair's_order": {"agree": 0, "disagree": 0, "too_close_to_tell": 3}, "mean_difference": 0.0, "mean_absolute_difference_as_percent_of_the_mean_size": null, "mean_absolute_difference_in_changes_between_members_as_percent_of_their_mean_size": null}, "PBEsol against r²SCAN+rVV10": {"on_each_member's_sign": {"agree": 0, "disagree": 0, "too_close_to_tell": 3}, "on_each_pair's_order": {"agree": 0, "disagree": 0, "too_close_to_tell": 3}, "mean_difference": 0.0, "mean_absolute_difference_as_percent_of_the_mean_size": null, "mean_absolute_difference_in_changes_between_members_as_percent_of_their_mean_size": null}, "LDA against r²SCAN+rVV10": {"on_each_member's_sign": {"agree": 0, "disagree": 0, "too_close_to_tell": 3}, "on_each_pair's_order": {"agree": 0, "disagree": 0, "too_close_to_tell": 3}, "mean_difference": 0.0, "mean_absolute_difference_as_percent_of_the_mean_size": null, "mean_absolute_difference_in_changes_between_members_as_percent_of_their_mean_size": null}, "HSE06 against r²SCAN+rVV10": {"on_each_member's_sign": {"agree": 0, "disagree": 0, "too_close_to_tell": 3}, "on_each_pair's_order": {"agree": 0, "disagree": 0, "too_close_to_tell": 3}, "mean_difference": 0.0, "mean_absolute_difference_as_percent_of_the_mean_size": null, "mean_absolute_difference_in_changes_between_members_as_percent_of_their_mean_size": null}}}, {"quantity": "the polar phase's gap, in eV", "methods_and_checks": ["DFT, from structures that the learned potential PET-MAD proposed. Each semilocal functional has its own relaxations, and any other method is a single point on those of r²SCAN+rVV10. A film is a bulk cell, strained from its own composition's stress-free polar phase. The gap counts a defect's level. The nearest checks against measurements follow. The HSE06 gap, against a film of Hf0.5Zr0.5O2: 6% too high on 1 value (mark 10%). This met our marks."], "members": [{"member": "Hf0.5Zr0.5O2", "r²SCAN+rVV10": 3.42, "r²SCAN": 3.41, "PBEsol": 3.04, "LDA": 3.06, "HSE06": 4.71}, {"member": "HfO2", "r²SCAN+rVV10": 3.41, "r²SCAN": 3.39, "PBEsol": 3.02, "LDA": 3.04, "HSE06": 4.7}, {"member": "ZrO2", "r²SCAN+rVV10": 3.43, "r²SCAN": 3.42, "PBEsol": 3.04, "LDA": 3.06, "HSE06": 4.71}], "agreement": {"margin": 0.03, "all methods": {"on_each_member's_sign": {"agree": 3, "disagree": 0}, "on_each_pair's_order": {"agree": 0, "disagree": 0, "too_close_to_tell": 3}}, "r²SCAN against r²SCAN+rVV10": {"on_each_member's_sign": {"agree": 3, "disagree": 0}, "on_each_pair's_order": {"agree": 0, "disagree": 0, "too_close_to_tell": 3}, "mean_difference": -0.0133, "mean_absolute_difference_as_percent_of_the_mean_size": 0.4, "mean_absolute_difference_in_changes_between_members_as_percent_of_their_mean_size": null}, "PBEsol against r²SCAN+rVV10": {"on_each_member's_sign": {"agree": 3, "disagree": 0}, "on_each_pair's_order": {"agree": 0, "disagree": 0, "too_close_to_tell": 3}, "mean_difference": -0.387, "mean_absolute_difference_as_percent_of_the_mean_size": 11.3, "mean_absolute_difference_in_changes_between_members_as_percent_of_their_mean_size": null}, "LDA against r²SCAN+rVV10": {"on_each_member's_sign": {"agree": 3, "disagree": 0}, "on_each_pair's_order": {"agree": 0, "disagree": 0, "too_close_to_tell": 3}, "mean_difference": -0.367, "mean_absolute_difference_as_percent_of_the_mean_size": 10.7, "mean_absolute_difference_in_changes_between_members_as_percent_of_their_mean_size": null}, "HSE06 against r²SCAN+rVV10": {"on_each_member's_sign": {"agree": 3, "disagree": 0}, "on_each_pair's_order": {"agree": 0, "disagree": 0, "too_close_to_tell": 3}, "mean_difference": 1.29, "mean_absolute_difference_as_percent_of_the_mean_size": 37.6, "mean_absolute_difference_in_changes_between_members_as_percent_of_their_mean_size": null}}}, {"quantity": "the barrier to uniform reversal by the tetragonal structure, in meV per formula unit", "methods_and_checks": ["DFT, from structures that the learned potential PET-MAD proposed. Each semilocal functional has its own relaxations, and any other method is a single point on those of r²SCAN+rVV10. A film is a bulk cell, strained from its own composition's stress-free polar phase. A barrier is its top over the starting state, so it leaves out the larger climb from any lower structure on the way. Barriers have no measured values. The nearest checks against measurements follow, for r²SCAN+rVV10. The steepest slope of a uniform reversal's energy against its polarisation, on the route where it's least, against the coercive fields along c of (111) HfO2 films with Ce, Y or Zr: 7.7 times as large on 5 values (mark 50%). This missed our marks. Films switch by nuclei and moving walls."], "members": [{"member": "Hf0.5Zr0.5O2", "r²SCAN+rVV10": 67.1, "r²SCAN": 77.9, "PBEsol": 80.9, "LDA": 58.7, "HSE06": 60.6}, {"member": "HfO2", "r²SCAN+rVV10": 90.2, "r²SCAN": 87.4, "PBEsol": 83.8, "LDA": 83.9, "HSE06": 83.0}, {"member": "ZrO2", "r²SCAN+rVV10": 43.3, "r²SCAN": 42.2, "PBEsol": 42.1, "HSE06": 38.8}]}, {"quantity": "the barrier to uniform reversal across the cation planes, in meV per formula unit", "methods_and_checks": ["DFT, from structures that the learned potential PET-MAD proposed. Each semilocal functional has its own relaxations, and any other method is a single point on those of r²SCAN+rVV10. A film is a bulk cell, strained from its own composition's stress-free polar phase. A barrier is its top over the starting state, so it leaves out the larger climb from any lower structure on the way. Barriers have no measured values. The nearest checks against measurements follow, for r²SCAN+rVV10. The steepest slope of a uniform reversal's energy against its polarisation, on the route where it's least, against the coercive fields along c of (111) HfO2 films with Ce, Y or Zr: 7.7 times as large on 5 values (mark 50%). This missed our marks. Films switch by nuclei and moving walls."], "members": [{"member": "Hf0.5Zr0.5O2", "r²SCAN+rVV10": 131.6, "r²SCAN": 143.1, "PBEsol": 133.6, "LDA": 130.7, "HSE06": 158.1}, {"member": "HfO2", "r²SCAN+rVV10": 148.5, "r²SCAN": 160.7, "PBEsol": 148.4, "LDA": 144.5, "HSE06": 171.6}, {"member": "ZrO2", "r²SCAN+rVV10": 113.6, "r²SCAN": 125.4, "PBEsol": 117.7, "LDA": 115.3, "HSE06": 143.8}], "agreement": {"margin": 2.0, "all methods": {"on_each_member's_sign": {"agree": 3, "disagree": 0}, "on_each_pair's_order": {"agree": 3, "disagree": 0}}, "r²SCAN against r²SCAN+rVV10": {"on_each_member's_sign": {"agree": 3, "disagree": 0}, "on_each_pair's_order": {"agree": 3, "disagree": 0}, "mean_difference": 11.8, "mean_absolute_difference_as_percent_of_the_mean_size": 9.0, "mean_absolute_difference_in_changes_between_members_as_percent_of_their_mean_size": 2.0}, "PBEsol against r²SCAN+rVV10": {"on_each_member's_sign": {"agree": 3, "disagree": 0}, "on_each_pair's_order": {"agree": 3, "disagree": 0}, "mean_difference": 2.0, "mean_absolute_difference_as_percent_of_the_mean_size": 1.6, "mean_absolute_difference_in_changes_between_members_as_percent_of_their_mean_size": 12.0}, "LDA against r²SCAN+rVV10": {"on_each_member's_sign": {"agree": 3, "disagree": 0}, "on_each_pair's_order": {"agree": 3, "disagree": 0}, "mean_difference": -1.07, "mean_absolute_difference_as_percent_of_the_mean_size": 1.7, "mean_absolute_difference_in_changes_between_members_as_percent_of_their_mean_size": 16.3}, "HSE06 against r²SCAN+rVV10": {"on_each_member's_sign": {"agree": 3, "disagree": 0}, "on_each_pair's_order": {"agree": 3, "disagree": 0}, "mean_difference": 26.6, "mean_absolute_difference_as_percent_of_the_mean_size": 20.3, "mean_absolute_difference_in_changes_between_members_as_percent_of_their_mean_size": 20.3}}}, {"quantity": "the barrier on the lowest free path found, in meV per formula unit", "methods_and_checks": ["DFT, from structures that the learned potential PET-MAD proposed. Each semilocal functional has its own relaxations, and any other method is a single point on those of r²SCAN+rVV10. A film is a bulk cell, strained from its own composition's stress-free polar phase. A barrier is its top over the starting state, so it leaves out the larger climb from any lower structure on the way. On a free path the rows of atoms needn't reverse in step, so its barrier depends on the cell's size. The main method is r²SCAN+rVV10. The other methods have only the saddle that is highest in the main one. Barriers have no measured values. The nearest checks against measurements follow, for r²SCAN+rVV10. The steepest slope of a uniform reversal's energy against its polarisation, on the route where it's least, against the coercive fields along c of (111) HfO2 films with Ce, Y or Zr: 7.7 times as large on 5 values (mark 50%). This missed our marks. Films switch by nuclei and moving walls."], "members": [{"member": "Hf0.5Zr0.5O2", "note": "Its own record lists a doubt. In PET-MAD the free path passes through a structure 49 meV per formula unit below both polar states. The barrier that is given counts from the start, and the climb out of that structure is larger.", "r²SCAN+rVV10": 33.4, "r²SCAN": 34.5, "PBEsol": 30.3, "LDA": 32.6, "HSE06": 36.9}, {"member": "HfO2", "r²SCAN+rVV10": 33.2, "r²SCAN": 33.1, "PBEsol": 30.1, "LDA": 32.9, "HSE06": 35.1}, {"member": "ZrO2", "note": "Its own record lists a doubt. In PET-MAD the free path passes through a structure 43 meV per formula unit below both polar states. The barrier that is given counts from the start, and the climb out of that structure is larger.", "r²SCAN+rVV10": 29.8, "r²SCAN": 32.2, "PBEsol": 28.8, "LDA": 29.7, "HSE06": 35.8}], "agreement": {"margin": 2.0, "all methods": {"on_each_member's_sign": {"agree": 3, "disagree": 0}, "on_each_pair's_order": {"agree": 0, "disagree": 0, "too_close_to_tell": 3}}, "r²SCAN against r²SCAN+rVV10": {"on_each_member's_sign": {"agree": 3, "disagree": 0}, "on_each_pair's_order": {"agree": 1, "disagree": 0, "too_close_to_tell": 2}, "mean_difference": 1.13, "mean_absolute_difference_as_percent_of_the_mean_size": 3.7, "mean_absolute_difference_in_changes_between_members_as_percent_of_their_mean_size": 69.4}, "PBEsol against r²SCAN+rVV10": {"on_each_member's_sign": {"agree": 3, "disagree": 0}, "on_each_pair's_order": {"agree": 0, "disagree": 0, "too_close_to_tell": 3}, "mean_difference": -2.4, "mean_absolute_difference_as_percent_of_the_mean_size": 7.5, "mean_absolute_difference_in_changes_between_members_as_percent_of_their_mean_size": 58.3}, "LDA against r²SCAN+rVV10": {"on_each_member's_sign": {"agree": 3, "disagree": 0}, "on_each_pair's_order": {"agree": 2, "disagree": 0, "too_close_to_tell": 1}, "mean_difference": -0.4, "mean_absolute_difference_as_percent_of_the_mean_size": 1.2, "mean_absolute_difference_in_changes_between_members_as_percent_of_their_mean_size": 19.4}, "HSE06 against r²SCAN+rVV10": {"on_each_member's_sign": {"agree": 3, "disagree": 0}, "on_each_pair's_order": {"agree": 0, "disagree": 0, "too_close_to_tell": 3}, "mean_difference": 3.8, "mean_absolute_difference_as_percent_of_the_mean_size": 11.8, "mean_absolute_difference_in_changes_between_members_as_percent_of_their_mean_size": 113.9}}}, {"quantity": "the polarisation that reverses by the tetragonal structure, in μC/cm²", "methods_and_checks": ["DFT, from structures that the learned potential PET-MAD proposed. Each semilocal functional has its own relaxations, and any other method is a single point on those of r²SCAN+rVV10. A film is a bulk cell, strained from its own composition's stress-free polar phase. The nearest checks against measurements follow, for r²SCAN+rVV10. The polarisation by the tetragonal route, against spontaneous ones inferred from Y-doped HfO2 films: 12% off on 3 values (mark 20%). This met our marks. That polarisation, against √3 times the remanent one of (111) HfO2 films with Ce, Y or Zr: 2.1 times as large on 5 values (mark 20%); the changes are 46% off; 2 of 2 go the right way. This missed our marks. A remanent value counts only the part of a film that is polar and switches."], "members": [{"member": "Hf0.5Zr0.5O2", "r²SCAN+rVV10": 57.7, "r²SCAN": 55.3, "PBEsol": 58.3, "LDA": 60.4}, {"member": "HfO2", "r²SCAN+rVV10": 58.0, "r²SCAN": 55.6, "PBEsol": 58.2, "LDA": 60.6}, {"member": "ZrO2", "r²SCAN+rVV10": 57.3, "r²SCAN": 54.6, "PBEsol": 58.1, "LDA": 60.1}], "agreement": {"margin": 0.3, "all methods": {"on_each_member's_sign": {"agree": 3, "disagree": 0}, "on_each_pair's_order": {"agree": 0, "disagree": 0, "too_close_to_tell": 3}}, "r²SCAN against r²SCAN+rVV10": {"on_each_member's_sign": {"agree": 3, "disagree": 0}, "on_each_pair's_order": {"agree": 2, "disagree": 0, "too_close_to_tell": 1}, "mean_difference": -2.5, "mean_absolute_difference_as_percent_of_the_mean_size": 4.3, "mean_absolute_difference_in_changes_between_members_as_percent_of_their_mean_size": 42.9}, "PBEsol against r²SCAN+rVV10": {"on_each_member's_sign": {"agree": 3, "disagree": 0}, "on_each_pair's_order": {"agree": 0, "disagree": 0, "too_close_to_tell": 3}, "mean_difference": 0.533, "mean_absolute_difference_as_percent_of_the_mean_size": 0.9, "mean_absolute_difference_in_changes_between_members_as_percent_of_their_mean_size": 85.7}, "LDA against r²SCAN+rVV10": {"on_each_member's_sign": {"agree": 3, "disagree": 0}, "on_each_pair's_order": {"agree": 1, "disagree": 0, "too_close_to_tell": 2}, "mean_difference": 2.7, "mean_absolute_difference_as_percent_of_the_mean_size": 4.7, "mean_absolute_difference_in_changes_between_members_as_percent_of_their_mean_size": 28.6}}}, {"quantity": "the polarisation that reverses across the cation planes, in μC/cm²", "methods_and_checks": ["DFT, from structures that the learned potential PET-MAD proposed. Each semilocal functional has its own relaxations, and any other method is a single point on those of r²SCAN+rVV10. A film is a bulk cell, strained from its own composition's stress-free polar phase. The nearest checks against measurements follow, for r²SCAN+rVV10. The polarisation by the tetragonal route, against spontaneous ones inferred from Y-doped HfO2 films: 12% off on 3 values (mark 20%). This met our marks. That polarisation, against √3 times the remanent one of (111) HfO2 films with Ce, Y or Zr: 2.1 times as large on 5 values (mark 20%); the changes are 46% off; 2 of 2 go the right way. This missed our marks. A remanent value counts only the part of a film that is polar and switches."], "members": [{"member": "Hf0.5Zr0.5O2", "r²SCAN+rVV10": 66.7, "r²SCAN": 68.3, "PBEsol": 66.4, "LDA": 66.5}, {"member": "HfO2", "r²SCAN+rVV10": 67.4, "r²SCAN": 68.9, "PBEsol": 67.1, "LDA": 67.0}, {"member": "ZrO2", "r²SCAN+rVV10": 66.1, "r²SCAN": 68.0, "PBEsol": 65.8, "LDA": 65.8}], "agreement": {"margin": 0.3, "all methods": {"on_each_member's_sign": {"agree": 3, "disagree": 0}, "on_each_pair's_order": {"agree": 2, "disagree": 0, "too_close_to_tell": 1}}, "r²SCAN against r²SCAN+rVV10": {"on_each_member's_sign": {"agree": 3, "disagree": 0}, "on_each_pair's_order": {"agree": 2, "disagree": 0, "too_close_to_tell": 1}, "mean_difference": 1.67, "mean_absolute_difference_as_percent_of_the_mean_size": 2.5, "mean_absolute_difference_in_changes_between_members_as_percent_of_their_mean_size": 30.8}, "PBEsol against r²SCAN+rVV10": {"on_each_member's_sign": {"agree": 3, "disagree": 0}, "on_each_pair's_order": {"agree": 3, "disagree": 0}, "mean_difference": -0.3, "mean_absolute_difference_as_percent_of_the_mean_size": 0.4, "mean_absolute_difference_in_changes_between_members_as_percent_of_their_mean_size": 0.0}, "LDA against r²SCAN+rVV10": {"on_each_member's_sign": {"agree": 3, "disagree": 0}, "on_each_pair's_order": {"agree": 3, "disagree": 0}, "mean_difference": -0.3, "mean_absolute_difference_as_percent_of_the_mean_size": 0.4, "mean_absolute_difference_in_changes_between_members_as_percent_of_their_mean_size": 15.4}}}]}